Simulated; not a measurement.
{"formula": "VCoP", "space_group": "Pnma", "property": "effective masses", "method": {"name": "HSE06 without spin–orbit coupling or phonons, as the bare bands' conductivity masses, averaged over each edge's carriers at 300 K", "program": "dft"}, "notes": ["HSE06 can open a false gap in a magnetic chalcogenide, pnictide or intermetallic compound of V, Cr, Fe, Co or Ni that is really a metal, or make a real gap far too wide: in one of our tests three times the measured one.", "Coordinates of k are in the reciprocal axes of the conventional cell.", "The remaining notes are on the crystal's structure and ground state.", "r²SCAN can give a metal moments that are too large, or that the real one lacks, and can choose the wrong order."], "caution": "Some of these results are doubtful; see the notes after them.", "values": {"electron_mass_mₑ": 1.2, "electron_mass_in_the_lightest_direction_mₑ": 0.83, "electron_mass_in_the_heaviest_direction_mₑ": 2.3, "electron_density_of_states_mass_mₑ": 2.0, "effective_density_of_conduction_states_at_300_K_per_cm3": 7.3e+19, "hole_mass_mₑ": 1.6, "hole_mass_in_the_lightest_direction_mₑ": 0.97, "hole_mass_in_the_heaviest_direction_mₑ": 2.8, "hole_density_of_states_mass_mₑ": 2.5, "effective_density_of_valence_states_at_300_K_per_cm3": 9.9e+19}, "structure": {"cell": {"a": 5.818, "b": 3.545, "c": 6.621}, "sites": [["V", "4c", 0.0262, 0.25, 0.1728], ["Co", "4c", 0.1405, 0.25, 0.5619], ["P", "4c", 0.2661, 0.25, 0.8759]], "relaxed_in": "r²SCAN", "starting_structure": "a calculated one from the Materials Project"}, "ground_state": {"method": "r²SCAN", "program": "dft", "energy_above_hull_meV_per_atom": 0, "magnetic_order": "antiferromagnetic"}, "notes_on_the_results": {"notes": ["Electrons at 300 K, from the DFT code's levels in HSE06, without spin–orbit coupling, which isn't set up here for magnets. The sums are on a k-mesh of 3,360 points, which is filled where there are carriers. HSE06's levels were found at 118 distinct points, and give a gap of 0.23 eV. The electrons lie in two valleys near k = (0.5, 0.27, 0).", "Over all their valleys, the conductivity mass is 0.83 mₑ along b, 1.31 along c and 2.26 along a, with a harmonic mean of 1.25. The density-of-states mass is 2.05 mₑ, and so the complexity factor is 2.1, which is that mass over the conductivity mass's harmonic mean in all three directions, both unrounded, to the power 3/2. Among the calculated states within 0.1 eV of the edge, the next band of its spin lies at least 0.66 eV higher at the same wavevector.", "In these bands the largest site moment is 1.69 μB, against r²SCAN's 1.23 μB. The masses are averaged over any magnetic domains, with the moments held in their order, which a real crystal may have lost at 300 K.", "The least direct gap is only 0.59 eV. Light masses often go nearly as that gap, and then share HSE06's error in it. Their mean at 300 K can be well above the mass at the edge itself.", "Holes at 300 K, from the DFT code's levels in HSE06, without spin–orbit coupling, which isn't set up here for magnets. The sums are on a k-mesh of 3,072 points, which is filled where there are carriers. HSE06's levels were found at 119 distinct points, and give a gap of 0.24 eV. The holes lie in one valley at Γ.", "Over all their valleys, the conductivity mass is 0.97 mₑ along c, 2.20 along a and 2.85 along b, with a harmonic mean of 1.63. The density-of-states mass is 2.49 mₑ, and so the complexity factor is 1.9, which is that mass over the conductivity mass's harmonic mean in all three directions, both unrounded, to the power 3/2. Among the calculated states within 0.1 eV of the edge, the next band of its spin lies at least 0.35 eV lower at the same wavevector.", "The remaining notes are on the crystal's structure and ground state.", "The ground state's bands, in r²SCAN, touch or overlap only slightly, and that functional can close a real gap."], "on_the_method": {"known_error": "We have no test on magnets or on so narrow a gap, and in our tests on 15 crystals without moments and with gaps over 1 eV, HSE06's electron masses were typically 10% from the measured ones, while holes' are less sure."}}, "run_times": {"this_property": ["HSE06 single point with band energies, 41 runs (12 atoms, 108 k-points, spin-polarised): from 3.8 min (bands at 6 k-points) to 16 min (bands at 7 k-points) on 16 vCPUs, summing to 5.1 h.", "HSE06 single point (12 atoms, 108 k-points, spin-polarised): 8.4 min on 16 vCPUs (Intel Xeon).", "Together these used 84 vCPU-hours."]}}